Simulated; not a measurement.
{"formula": "TmMo2O7F", "space_group": "P2/c", "property": "band gap", "method": {"name": "HSE06, without phonons or spin–orbit coupling", "program": "our DFT code"}, "notes": ["HSE06's band edges were sought on its k-mesh, at points where the ground state's bands lie at or near their edges, and where its own levels pointed to a narrower gap. So a place that symmetry doesn't fix is usually taken from those bands, and is only rough.", "Real 4f levels can lie within the gap, and absorb light below it.", "Coordinates of k are in the reciprocal axes of the conventional cell.", "The remaining notes are on the crystal's structure and ground state.", "Tm is calculated as trivalent, with its 4f electrons held in the core, so their moment and levels are left out. Its PAW file is pslibrary's, regenerated with an added f projector that was set by agreement with VASP.", "Tm's empty 4f level may really lie below the conduction band, and narrow the gap."], "structure": {"cell": {"a": 4.211, "b": 6.498, "c": 11.312, "beta": 90.44}, "sites": [["Tm", "2e", 0, 0.2069, 0.25], ["Mo", "4g", 0.0978, 0.3264, 0.5938], ["O", "2e", 0, 0.5614, 0.25], ["O", "4g", 0.0007, 0.3488, 0.0663], ["O", "4g", 0.0174, 0.0715, 0.6292], ["O", "4g", 0.4976, 0.3397, 0.9033], ["F", "2f", 0.5, 0.206, 0.25]], "relaxed_in": "r²SCAN", "starting_structure": "a calculated one from the Open Quantum Materials Database"}, "values": {"band_gap_eV": 4.39, "gap_type": "indirect", "valence_top_at": "near k = (0.5, 0.29, 0)", "conduction_bottom_at": "zone-boundary point k = (0, 0.5, 0)", "least_direct_gap_eV": 4.58, "least_direct_gap_at": "near k = (0.5, 0.25, 0)"}, "ground_state": {"method": "r²SCAN", "program": "our DFT code", "energy_above_hull_meV_per_atom": 0, "band_gap_eV": 3.36, "magnetic_order_without_4f_moments": "none"}, "notes_on_the_results": {"on_the_method": {"known_error": "In our tests on 35 oxides of early transition metals to which it gave over 4 eV, HSE06's gap was always wider than the measured one, mostly an edge of absorption, by 1.0 eV on average."}}, "run_times": {"this_property": ["Our DFT code, HSE06 single point with band energies (22 atoms, 24 k-points, bands at 7 k-points): 3.1 min on 16 vCPUs (Intel Xeon)."]}}